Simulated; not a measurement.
{"formula": "Zr3Fe2Si3", "space_group": "Cmcm", "property": "electric field gradients and quadrupole couplings", "method": {"name": "r²SCAN", "program": "dft", "known_error": "In our tests on 74 crystals, none a known magnet or with a U, 83 quadrupole couplings lay typically 10% from the measured ones, but small ones can be far off, and in four salts with nearly degenerate d orbitals Fe's Mössbauer splittings were mostly 1.6 to 3 times too large."}, "notes": ["The gradients are for atoms at rest. Vzz is the tensor's principal value of largest size. A coupling is the size of eQVzz/h, for the isotope's tabulated quadrupole moment Q (Stone, IAEA, INDC(NDS)-0833, 2021). A site's number counts its element's sites in the structure's order.", "The gradients are those of the magnetic state, whose order, uneven filling of the orbitals or slight distortion can give a site a gradient or an asymmetry that the structure's symmetry forbids. Where it makes a site's atoms differ, the largest is given. An NQR line leaves out the hyperfine field of that order, which would split it.", "The remaining notes are on the crystal's structure and ground state.", "r²SCAN puts the magnetic metals Cr, Fe and Co too low in energy beside many of their compounds, so one that has been made can seem unstable, most of all where that element is among its competing phases.", "r²SCAN can give a metal moments that are too large, or that the real one lacks, and can choose the wrong order."], "caution": "Some of these results are doubtful; see the notes after them.", "structure": {"cell": {"a": 3.831, "b": 10.148, "c": 13.158}, "sites": [["Zr", "4c", 0, 0.1327, 0.25], ["Zr", "8f", 0, 0.4227, 0.1157], ["Fe", "8f", 0, 0.2766, 0.5836], ["Si", "4c", 0, 0.8335, 0.25], ["Si", "8f", 0, 0.1099, 0.042]], "relaxed_in": "r²SCAN", "starting_structure": "a calculated one from the Materials Project"}, "values": {"sites": {"Zr1": {"Vzz_1e21_V_per_m2": -4.2, "asymmetry": 0.25, "Vzz_axis": "along c (towards a neighbouring Si)", "isotope": "91Zr", "quadrupole_coupling_size_MHz": 17.9, "highest_NQR_line_MHz": 5.29}, "Zr2": {"Vzz_1e21_V_per_m2": 2.24, "asymmetry": 0.72, "Vzz_axis": "along a", "isotope": "91Zr", "quadrupole_coupling_size_MHz": 9.54, "highest_NQR_line_MHz": 2.65}, "Fe": {"Vzz_1e21_V_per_m2": 1.23, "asymmetry": 0.52}, "Si1": {"Vzz_1e21_V_per_m2": 1.01, "asymmetry": 0.72}, "Si2": {"Vzz_1e21_V_per_m2": 2.54, "asymmetry": 0.44}}}, "ground_state": {"method": "r²SCAN", "program": "dft", "energy_above_hull_meV_per_atom": 27, "magnetic_order": "antiferromagnetic", "kind_of_order_is_decided_in_this_method": false}, "notes_on_the_results": {"notes": ["At Fe, Si1 and Si2, a coarser mesh of k-points may change the gradient by up to a quarter, or by 0.04 × 10²¹ V/m² where it is small.", "The remaining notes are on the crystal's structure and ground state.", "The magnetic order is undecided, since the lowest states are too close to rank with confidence.", "In its magnetic order, a distortion shifts atoms by up to 0.02 Å, which is averaged out in the structure that is given."]}, "run_times": {"this_property": ["r²SCAN single point with electric field gradients, 2 runs (32 atoms, spin-polarised): 55 s (96 k-points) and 1.7 min (210 k-points) on 16 vCPUs (AMD EPYC)."]}}